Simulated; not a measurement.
{"formula": "C10H15Cl2N3Zn", "space_group": "P-1", "property": "electric field gradients and quadrupole couplings", "method": {"name": "r²SCAN+rVV10", "program": "dft", "known_error": "In our tests on 74 crystals, 83 quadrupole couplings of various elements lay typically 10% from the measured ones, and within 25% four times in five, though small ones can be far off."}, "notes": ["The gradients are for atoms at rest. Vzz is the tensor's principal value of largest size. A coupling is the size of eQVzz/h, for the isotope's tabulated quadrupole moment Q (Stone, IAEA, INDC(NDS)-0833, 2021). A site's number counts its element's sites in the structure's order.", "Our tests had no ²H, and no ¹⁴N in a molecule. Where water or a CH₃, NH₃ or NH₄ group turns, a measured coupling is an average, and can be far smaller.", "The remaining notes are on the crystal's structure and ground state.", "In a crystal of molecules, the gap in r²SCAN+rVV10 was typically 35 to 45% narrower than by G₀W₀ in our tests."], "caution": "Some of these results are doubtful; see the notes after them.", "structure": {"cell": {"a": 7.21, "b": 7.884, "c": 11.477, "alpha": 99.54, "beta": 103.96, "gamma": 100.07}, "sites": [["N", "2i", -0.0054, 0.1935, 0.2202], ["N", "2i", 0.0897, 0.931, 0.3145], ["N", "2i", 0.2836, 0.3179, 0.1208], ["H", "2i", 0.0855, 0.5935, 0.456], ["H", "2i", 0.045, 0.1645, 0.9731], ["H", "2i", 0.0969, 0.5665, 0.7825], ["H", "2i", 0.1205, 0.7009, 0.9272], ["H", "2i", 0.1696, 0.5498, 0.1216], ["H", "2i", 0.1844, 0.3474, 0.9368], ["H", "2i", 0.2482, 0.3489, 0.5401], ["H", "2i", 0.2628, 0.4995, 0.2663], ["H", "2i", 0.2652, 0.8422, 0.7271], ["H", "2i", 0.2914, 0.7824, 0.3612], ["H", "2i", 0.2822, 0.1576, 0.9563], ["H", "2i", 0.3494, 0.0985, 0.6276], ["H", "2i", 0.4389, 0.6823, 0.903], ["H", "2i", 0.4403, 0.5518, 0.7607], ["H", "2i", 0.4956, 0.5265, 0.1013], ["Zn", "2i", 0.2595, 0.1127, 0.2335], ["C", "2i", 0.0266, 0.6543, 0.8324], ["C", "2i", 0.0297, 0.6963, 0.4163], ["C", "2i", 0.0851, 0.0345, 0.6813], ["C", "2i", 0.1301, 0.8833, 0.7327], ["C", "2i", 0.1469, 0.8014, 0.3633], ["C", "2i", 0.1524, 0.2711, 0.5809], ["C", "2i", 0.1773, 0.4419, 0.1709], ["C", "2i", 0.193, 0.2426, 0.9891], ["C", "2i", 0.2107, 0.1322, 0.6298], ["C", "2i", 0.4877, 0.4088, 0.1408], ["Cl", "2i", 0.3699, 0.907, 0.1224], ["Cl", "2i", 0.4943, 0.2631, 0.4081]], "relaxed_in": "r²SCAN+rVV10", "starting_structure": "a measured one from the Crystallography Open Database"}, "values": {"sites": {"N1": {"Vzz_1e21_V_per_m2": -7.07, "asymmetry": 0.19, "isotope": "14N", "quadrupole_coupling_size_MHz": 3.5, "highest_NQR_line_MHz": 2.79}, "N2": {"Vzz_1e21_V_per_m2": -7.65, "asymmetry": 0.21, "isotope": "14N", "quadrupole_coupling_size_MHz": 3.78, "highest_NQR_line_MHz": 3.03}, "N3": {"Vzz_1e21_V_per_m2": -8.86, "asymmetry": 0.04, "isotope": "14N", "quadrupole_coupling_size_MHz": 4.38, "highest_NQR_line_MHz": 3.32}, "H1": {"Vzz_1e21_V_per_m2": 2.89, "asymmetry": 0.06, "isotope": "2H", "quadrupole_coupling_size_MHz": 0.2, "highest_NQR_line_MHz": 0.153}, "H2": {"Vzz_1e21_V_per_m2": 2.71, "asymmetry": 0.08, "isotope": "2H", "quadrupole_coupling_size_MHz": 0.187, "highest_NQR_line_MHz": 0.144}, "H3": {"Vzz_1e21_V_per_m2": 2.69, "asymmetry": 0.06, "isotope": "2H", "quadrupole_coupling_size_MHz": 0.186, "highest_NQR_line_MHz": 0.142}, "H4": {"Vzz_1e21_V_per_m2": 2.52, "asymmetry": 0.04, "isotope": "2H", "quadrupole_coupling_size_MHz": 0.174, "highest_NQR_line_MHz": 0.132}, "H5": {"Vzz_1e21_V_per_m2": 2.57, "asymmetry": 0.06, "isotope": "2H", "quadrupole_coupling_size_MHz": 0.178, "highest_NQR_line_MHz": 0.136}, "H6": {"Vzz_1e21_V_per_m2": 2.66, "asymmetry": 0.07, "isotope": "2H", "quadrupole_coupling_size_MHz": 0.184, "highest_NQR_line_MHz": 0.141}, "H7": {"Vzz_1e21_V_per_m2": 2.72, "asymmetry": 0.05, "isotope": "2H", "quadrupole_coupling_size_MHz": 0.188, "highest_NQR_line_MHz": 0.143}, "H8": {"Vzz_1e21_V_per_m2": 2.65, "asymmetry": 0.06, "isotope": "2H", "quadrupole_coupling_size_MHz": 0.183, "highest_NQR_line_MHz": 0.14}, "H9": {"Vzz_1e21_V_per_m2": 2.58, "asymmetry": 0.07, "isotope": "2H", "quadrupole_coupling_size_MHz": 0.178, "highest_NQR_line_MHz": 0.136}, "H10": {"Vzz_1e21_V_per_m2": 2.81, "asymmetry": 0.07, "isotope": "2H", "quadrupole_coupling_size_MHz": 0.194, "highest_NQR_line_MHz": 0.149}, "H11": {"Vzz_1e21_V_per_m2": 2.7, "asymmetry": 0.08, "isotope": "2H", "quadrupole_coupling_size_MHz": 0.186, "highest_NQR_line_MHz": 0.143}, "H12": {"Vzz_1e21_V_per_m2": 2.82, "asymmetry": 0.06, "isotope": "2H", "quadrupole_coupling_size_MHz": 0.195, "highest_NQR_line_MHz": 0.149}, "H13": {"Vzz_1e21_V_per_m2": 2.72, "asymmetry": 0.07, "isotope": "2H", "quadrupole_coupling_size_MHz": 0.188, "highest_NQR_line_MHz": 0.144}, "H14": {"Vzz_1e21_V_per_m2": 2.72, "asymmetry": 0.07, "isotope": "2H", "quadrupole_coupling_size_MHz": 0.188, "highest_NQR_line_MHz": 0.144}, "H15": {"Vzz_1e21_V_per_m2": 2.65, "asymmetry": 0.07, "isotope": "2H", "quadrupole_coupling_size_MHz": 0.183, "highest_NQR_line_MHz": 0.141}, "Zn": {"Vzz_1e21_V_per_m2": 2.62, "asymmetry": 0.75, "isotope": "67Zn", "quadrupole_coupling_size_MHz": 7.74, "highest_NQR_line_MHz": 2.13}, "C1": {"Vzz_1e21_V_per_m2": 2.71, "asymmetry": 0.27}, "C2": {"Vzz_1e21_V_per_m2": 3.08, "asymmetry": 0.11}, "C3": {"Vzz_1e21_V_per_m2": 2.39, "asymmetry": 0.84}, "C4": {"Vzz_1e21_V_per_m2": 4.09, "asymmetry": 0.24}, "C5": {"Vzz_1e21_V_per_m2": 3.38, "asymmetry": 0.66}, "C6": {"Vzz_1e21_V_per_m2": 4.08, "asymmetry": 0.1}, "C7": {"Vzz_1e21_V_per_m2": 2.36, "asymmetry": 0.33}, "C8": {"Vzz_1e21_V_per_m2": 2.74, "asymmetry": 0.28}, "C9": {"Vzz_1e21_V_per_m2": 3.41, "asymmetry": 0.11}, "C10": {"Vzz_1e21_V_per_m2": 2.81, "asymmetry": 0.14}, "Cl1": {"Vzz_1e21_V_per_m2": 10.3, "asymmetry": 0.18, "Vzz_axis": "towards a neighbouring Zn", "isotope": "35Cl", "quadrupole_coupling_size_MHz": 20.4, "highest_NQR_line_MHz": 10.2}, "Cl2": {"Vzz_1e21_V_per_m2": 10.1, "asymmetry": 0.05, "Vzz_axis": "towards a neighbouring Zn", "isotope": "35Cl", "quadrupole_coupling_size_MHz": 19.9, "highest_NQR_line_MHz": 9.95}}}, "ground_state": {"method": "r²SCAN+rVV10", "program": "dft", "energy_above_hull_meV_per_atom": 172, "magnetic_order": "none"}, "notes_on_the_results": {"notes": ["By Löwdin's projections, Cl1's p orbital along the axis of Vzz holds 1.81 electrons, and the two across it 1.95 each on average; Cl2's p orbital along the axis of Vzz holds 1.82 electrons, and the two across it 1.95 each on average. These counts move charge from anions to cations, so they compare only between sites with like neighbours, and to about 0.03 electron. In our tests an imbalance of under 0.2 electron followed the gradient poorly.", "Where the asymmetry is near 1, Vzz's sign and axis say little.", "The remaining notes are on the crystal's structure and ground state.", "Its volume ends 7% smaller than in the measured structure from which it began. The calculation leaves out thermal and zero-point expansion."]}, "run_times": {"this_property": ["r²SCAN+rVV10 single point with electric field gradients (62 atoms, 75 k-points): 30 s on 16 vCPUs (Intel Xeon).", "r²SCAN+rVV10 single point (62 atoms, 75 k-points): 79 s on 16 vCPUs (Intel Xeon).", "Together these used 29 vCPU-minutes."]}}